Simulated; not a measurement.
{"material": "amorphous Ti₅₀Bi₄₅Ge₅ oxide", "nominal_atomic_percent": {"Bi": 16.22, "Ge": 1.8, "O": 63.96, "Ti": 18.02}, "how_its_cells_were_made": "The learned potential PET-MAD-S 1.6 cooled 6 melts of about 99 atoms (starting temperature 3300 to 3800 K) at 74 to 84 K/ps, with its pressure corrected to DFT's, to 45% of their starting temperature, and then to 300 K in a few ps. VASP, in r²SCAN+rVV10 without spin, then relaxed each glass's atoms and volume at 0 K. Springs kept the hot anions from pairing. So fast a quench leaves more disorder than a real glass has, and the composition may really crystallise or unmix.", "cell": "Number 3 of 6. One cell's values scatter about the glass's.", "atoms_in_the_cell": {"Bi": 16, "Ge": 2, "O": 64, "Ti": 18}, "structure": {"method": "A learned potential's quench, last relaxed in r²SCAN+rVV10 by our DFT code.", "cubic_cell_side_angstrom": 11.209, "positions_angstrom": {"Bi": [[10.38, 0.47, 0.88], [2.77, 10.78, 11.01], [8.11, 10.2, 4.53], [1.56, 7.08, 5.21], [4.72, 9.18, 3.81], [9.01, 2.55, 9.06], [6.77, 0.07, 10.73], [6.51, 8.3, 8.41], [6.59, 5.41, 10.61], [5.32, 6.49, 5.73], [2.84, 3.25, 0.95], [10.1, 4.83, 2.42], [9.7, 8.6, 10.38], [0.27, 2.12, 5.58], [3.38, 6.27, 8.81], [2.57, 2.35, 8.88]], "Ge": [[8.7, 10.64, 7.63], [2.0, 11.07, 2.95]], "O": [[4.88, 4.19, 1.48], [9.02, 2.86, 6.97], [5.32, 5.97, 7.8], [2.78, 5.7, 1.44], [4.33, 0.15, 6.18], [7.36, 7.03, 6.5], [8.06, 5.11, 1.85], [0.75, 0.34, 6.66], [2.46, 10.94, 8.43], [0.69, 0.13, 4.07], [3.09, 7.16, 3.73], [1.7, 0.74, 1.48], [9.79, 10.1, 6.21], [10.93, 8.87, 4.21], [6.17, 1.83, 5.99], [8.84, 10.83, 10.87], [7.78, 6.58, 9.15], [6.1, 11.04, 3.97], [9.64, 5.63, 6.78], [3.05, 6.15, 6.38], [8.51, 1.2, 4.82], [7.25, 10.52, 6.54], [6.79, 4.36, 6.47], [0.82, 1.19, 9.88], [9.15, 7.52, 2.49], [0.6, 2.94, 7.57], [1.0, 5.71, 8.39], [7.34, 4.02, 8.87], [7.42, 0.52, 8.64], [1.86, 9.2, 6.03], [3.52, 4.61, 4.05], [6.58, 9.23, 10.45], [4.69, 10.19, 0.64], [0.7, 7.07, 2.26], [11.12, 6.8, 10.66], [5.03, 10.35, 8.39], [2.14, 9.39, 2.44], [8.6, 9.11, 8.48], [10.18, 4.39, 9.14], [0.93, 4.7, 5.67], [3.52, 1.66, 10.82], [6.02, 5.62, 3.21], [2.32, 2.41, 5.23], [3.02, 8.2, 0.06], [4.72, 8.63, 5.93], [4.48, 7.57, 1.94], [6.74, 7.39, 0.93], [7.4, 2.42, 1.71], [3.38, 8.32, 8.26], [7.9, 3.55, 4.02], [9.92, 0.57, 8.23], [8.97, 0.15, 2.47], [10.89, 4.26, 0.61], [0.07, 9.63, 9.4], [5.14, 7.06, 10.15], [4.85, 4.32, 9.67], [6.67, 8.2, 3.72], [5.39, 2.61, 3.62], [3.85, 3.79, 7.1], [10.2, 2.67, 2.76], [3.54, 0.35, 3.58], [5.24, 1.97, 8.45], [10.84, 9.61, 1.09], [2.01, 4.02, 10.33]], "Ti": [[8.62, 1.89, 3.05], [0.51, 11.16, 8.6], [4.93, 1.09, 4.58], [0.25, 5.14, 10.3], [0.34, 10.11, 5.5], [7.68, 2.83, 5.7], [11.15, 4.72, 7.41], [10.74, 8.38, 2.49], [5.06, 8.36, 0.3], [4.14, 5.66, 2.7], [6.42, 3.71, 2.6], [7.98, 5.63, 7.45], [2.48, 7.6, 1.68], [3.51, 9.78, 7.32], [2.75, 4.12, 5.64], [5.5, 3.8, 8.07], [5.77, 0.53, 7.43], [7.35, 6.9, 2.5]]}}, "density": {"method": "The volume that VASP's r²SCAN+rVV10 gave after the learned potential's quench.", "known_error": "It was 4% from the measured density (root mean square) in 45 oxide glasses and dense films.", "g_per_cm3": 6.34}, "thermal_conductivity": {"method": "Calculated by the harmonic theory of Allen and Feldman, in r²SCAN+rVV10 without spin, by our plane-wave PAW DFT code. That relaxed the cell's atoms again at its volume, to 0.003 eV/Å, and found its force constants by perturbation theory, at 500 eV and Γ. They were interpolated to 4×4×4 wavevectors, with the long-ranged forces of the Born charges. A mode's diffusivity sums its couplings to the others by the heat flux, and we gave that sum's delta function a Gaussian's standard deviation of 1 meV, which is four spacings of the lower half of the modes. The modes have Bose–Einstein statistics, and the structure is frozen at every temperature. Anharmonicity, the long free paths of sound waves, any electrons' heat and a film's interfaces are left out.", "known_error": "It usually reads low, and it failed its check on films. For about 55 bulk oxide glasses at room temperature, it gave a median 0.8 of the measured value, and 0.65 to 1.1 for eight in ten. About a quarter of those were measured as diffusivities, which we multiplied by our own heat capacities. For 19 oxide and nitride films the median was 0.8 too, but that range was 0.5 to 1.6, and it predicted the changes between one laboratory's films no better than assuming none. In–Zn and In–Ga–Zn oxides read 0.45 to 0.75, and no oxide of Hf or Zr could be checked. Other temperatures are nearly unchecked, and the cold values can be much lower still, as Si₃N₄'s was at 100 K.", "at_300_k_w_per_m_k": 0.718, "along_x_y_and_z_at_300_k_w_per_m_k": [0.793, 0.735, 0.627], "by_temperature_w_per_m_k": {"100 K": 0.336, "150 K": 0.479, "200 K": 0.586, "250 K": 0.663, "300 K": 0.718, "400 K": 0.788, "500 K": 0.828, "600 K": 0.852}}, "dielectric_response": {"method": "Perturbation theory in r²SCAN+rVV10 by our DFT code, on a shifted 2×2×2 mesh, with the ions' part from the harmonic modes at Γ. One soft mode can dominate that part in a cell.", "known_error": "These weren't themselves checked against measurements. In 356 oxide cells both constants were a median 2% above those of a method in VASP, whose static constant erred by about 25% against measured oxides. That one was 1.6 to 1.8 times too high for five of nine films with much La or Zr, and only 0.4 to 0.6 of the four highest measured constants, those of Nb₂O₅, SrTa₂O₆, LaLuO₃ and a bismuth borate.", "electronic_dielectric_constant": 5.14, "static_dielectric_constant": 31.0, "mean_born_charges_e": {"Bi": 4.31, "Ge": 3.93, "O": -2.59, "Ti": 4.95}}, "run_times": ["r²SCAN+rVV10 relaxation, perturbation theory with a field and Allen–Feldman sums in our DFT code (100 atoms): 740 s on 16 vCPUs (AMD EPYC)."]}